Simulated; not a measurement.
{"what": "Modifying a surface, as before an etch: O replaced by S, on bare bixbyite Y₂O₃(111)", "coverage": "1 exchange in the cell, which is 0.5 per nm², or 1 for each (1×1) cell of the unreconstructed face", "series": "The coverage changes, through 1, 3, 6, 9, 12 and 18 in the cell.", "method": "Plane-wave PAW DFT in our DFT code, with a smooth cutoff centred on 570 eV, a Γ-centred 2×2 mesh, a dipole correction, and Gaussian smearing of 0.02 eV, extrapolated to zero. Slabs and gases were relaxed in r²SCAN+rVV10. RPBE, rev-vdW-DF2 and HSE06 are single points on the r²SCAN+rVV10 structures and lattice, and of those only rev-vdW-DF2 has dispersion. The cell keeps the untreated lattice, so a modified layer can be strained. Energies have no zero-point, thermal or spin–orbit terms, and none is a barrier. Each slab's energy had a search for lower electronic states, spin-polarised ones included (a lighter one in HSE06). Each gas is the lowest of a few shapes, in each functional's own lowest spin, which needn't be the measured ground state.", "starting_surface": "Y₄₈O₇₂, over 194.0 Å². The slab was cut from the bulk crystal, with 3 trilayers, of which the lowest is held. Its back is bare and relaxed.", "search": "Basin hopping with short anneals, on the learned potentials PET-MAD-XS and PET-MAD-S (1.6), which have no spin, tried 7,161 structures, with the added atoms on the surface, in its bonds and beneath it. The surface's own atoms could move, but none was added or lost beyond the exchange, which fixes only the net composition. A structure didn't count if a molecule had come off, if two like added atoms had bonded, if one lay among the held atoms, or if it stood over 6 Å above the starting top. DFT calculated 7 of them and relaxed 6, with PET-MAD-S choosing the optimiser's steps. The lowest in this cell needn't be the real surface's form, nor one that it can reach.", "known_errors": "This surface's values haven't been checked against measurements. On elemental metals, r²SCAN+rVV10 overbound 14 measured adatoms by a mean 12% of their bonds (0.41 eV), and RPBE erred by 5%. Against nine measured enthalpies of reactions among main-group gases, the bare electronic energies were off by a mean 2% (0.16 eV) in r²SCAN+rVV10, 8% in RPBE, 5% in rev-vdW-DF2 and 2% in HSE06. Against four of tungsten's fluorides, which also lack spin–orbit coupling, r²SCAN+rVV10 overbound by a mean 7% (0.9 eV). Removal energies haven't been checked against measurements, and aren't etch rates. They can jump by several eV between coverages, with how well the hole heals. Of about 1,600 whose remaining atoms another calculation also reached, a fifth were over 10% lower with the rest in its lowest known form. RPBE's removal energies can be far below the others'. In one test each on Si, TiN and HfO₂, relaxing the slabs in RPBE at its own volume raised them by 1, 5 and 19% (up to 0.65 eV), which closed under a fifth of that difference. A second search, twice as hard and from another seed, ended over 0.05 eV a cell above or below the first in 3 of 78 plain overlayers, and in 33 of 76 rebuilt layers. Those 33 differed by a median 3% of the mean reaction energy (0.04 eV), and four by over 10%. On the same structures and one k-point, VASP differed from our DFT code by a mean 0.7% in both 173 reaction energies (0.01 eV) and 100 removal energies (0.03 eV).", "lowest_structure_in_r²SCAN+rVV10": "The added atoms lie on the surface, and break none of its back bonds.", "reaction_energies_eV (negative is downhill)": [{"reaction": "O(surface) + H₂S(g) → S(surface) + H₂O(g)", "mean_from_the_starting_surface": {"r²SCAN+rVV10": -0.34, "RPBE": -0.15, "rev-vdW-DF2": -0.2, "HSE06": -0.41}, "methods_on_its_sign": "they agree"}, {"reaction": "O(surface) + 1/2 S₂(g) → S(surface) + 1/2 O₂(g)", "mean_from_the_starting_surface": {"r²SCAN+rVV10": 1.32, "RPBE": 1.44, "rev-vdW-DF2": 1.46, "HSE06": 1.26}, "methods_on_its_sign": "they agree"}], "the_modified_layer": {"about": "All in r²SCAN+rVV10, as means over each group. For the surface's own atoms, two numbers are the values before and after the modification. Bonds are judged by distance. A back bond joins two of the starting surface's atoms, other than H and terminal groups, and counts as broken once it's 25% longer or another atom has gone into it. ICOHP (more negative for a stronger covalent bond, and not a bond energy) and the bond order ICOBI come from our DFT code's own, still provisional projection, and compare only between bonds of the same elements. Bader's charges are left out where their basins are in doubt. Löwdin's depend on the projection, and show only trends.", "added_atoms": [{"atoms": "1 S, bonded to 3 Y", "height_over_those_Å": 1.69, "Bader_charge_e": -1.39, "Löwdin_charge_e": -0.63, "S–Y": {"length_Å": 2.695, "range_Å": [2.65, 2.73], "ICOHP_eV": -3.5, "ICOBI": 0.64}}], "lowest_and_highest_added_atom_over_the_starting_top_Å": [0.79, 0.79], "mean_distance_to_the_nearest_like_added_atom_Å": {"S": 14.97}, "the_surface's_atoms": [{"atoms": "3 Y, bonded to 1 S of the added atoms", "rise_Å": 0.0, "Bader_charge_e": [2.2, 2.16], "change_of_Löwdin_charge_e": -0.09, "back_bonds_an_atom": {"before": 5.7, "kept": 4.7, "lost_in_the_exchange": 1.0}, "kept_back_bonds": {"to": "O", "length_Å": [2.297, 2.281], "ICOHP_eV": [-3.5, -3.63], "ICOBI": [0.465, 0.484]}}], "broken_back_bonds_in_the_cell": 0}, "levels_eV": {"about": "The edges are the highest filled and lowest empty levels on the mesh, from the vacuum over the top face. The whole slab's are often states of its untreated back, so the upper half's take only levels with a third or more of their weight above about the starting slab's middle, and can jump by 1 eV or more as a level crosses that share. They are a thin slab's, which may be surface states, and aren't the bulk's ionisation energy or electron affinity.", "edges": {"r²SCAN+rVV10": {"before": {"whole_slab": [-5.7, -2.19], "upper_half": [-5.7, -2.19]}, "after": {"whole_slab": [-5.37, -2.51], "upper_half": [-5.37, -2.51]}}, "HSE06": {"before": {"whole_slab": [-6.37, -1.99], "upper_half": [-6.37, -1.99]}, "after": {"whole_slab": [-5.8, -2.31], "upper_half": [-5.8, -2.1]}}}, "rise_of_the_vacuum_level_over_the_held_atoms'_potential": {"r²SCAN+rVV10": 0.34, "RPBE": 0.33, "rev-vdW-DF2": 0.31, "HSE06": 0.35}}, "other_structures": {"others_that_r²SCAN+rVV10_relaxed_to_within_0.01_to_0.2_eV_a_cell": 2, "some_with_other_sites_or_bonds (which needn't be the next lowest)": [{"r²SCAN+rVV10_energy_above_this_one_eV_a_cell": 1.22, "added_atoms": "1 S bonded to 3 Y. Broken bonds of the surface's own: 2. New ones: 2."}]}, "structure": {"about": "Relaxed in r²SCAN+rVV10, in Cartesian Å, and without its 62 deepest atoms.", "cell": [[14.966, 0.0, 0.0], [-7.483, 12.961, 0.0], [0.0, 0.0, 28.0]], "added": ["S 0.05 2.19 10.83"], "others": ["O -5.68 11.85 10.03", "O 5.67 11.90 10.02", "O 7.26 8.67 9.70", "O 11.36 2.34 9.68", "O 3.87 1.93 9.64", "O 7.30 2.22 9.58", "O 4.00 8.61 9.58", "O 5.77 5.54 9.58", "O -1.98 12.12 9.58", "O 9.39 5.21 9.57", "O -2.06 5.20 9.54", "Y 7.50 12.88 9.31", "Y 7.68 6.61 9.21", "Y 9.36 3.00 9.21", "Y 5.44 3.36 9.21", "Y 11.58 0.19 9.15", "Y 9.03 9.89 9.13", "Y 1.95 2.89 9.12", "Y -3.98 12.80 9.00", "Y 3.86 6.54 9.00", "Y 7.38 0.07 8.99", "Y -1.69 3.15 8.99", "Y 5.60 9.98 8.99", "Y 11.20 6.37 8.98", "Y -0.31 6.28 8.79", "Y 2.18 9.53 8.78", "Y -1.86 10.08 8.78", "O -1.97 7.86 8.67", "O 0.32 10.74 8.66", "O 1.66 7.31 8.66", "O 9.47 0.74 8.39", "O 3.42 4.41 8.39", "O 9.58 7.82 8.37", "O 0.34 4.22 8.23", "O 3.62 11.14 8.23", "O -3.96 10.51 8.22", "O 1.64 1.06 8.00", "O 13.26 0.97 8.00", "O 7.54 10.96 7.96", "O 9.28 3.36 7.04", "O 7.41 6.35 7.04", "O 5.76 3.24 7.04", "O 7.14 0.06 6.82", "O 3.97 6.74 6.82", "O 11.33 6.16 6.81", "O -3.46 12.95 6.69", "O 5.44 9.46 6.67", "O -2.02 3.51 6.67", "O -0.29 6.52 6.61", "O 1.97 9.44 6.60", "O -1.68 9.95 6.59", "Y 9.11 1.18 6.22", "Y 3.96 4.48 6.21", "Y 9.38 7.30 6.21", "Y 1.83 7.23 6.20", "Y -2.14 7.76 6.20", "Y 0.31 10.93 6.20"]}, "beyond_DFT": {"method": "The RPA is exact exchange and the random-phase approximation's correlation on PBEsol's orbitals, in our DFT code, as single points without spin on the r²SCAN+rVV10 structures, and rSE adds renormalised single excitations. The slabs have one shifted k-point, or 2×2 where that needed a large correction, and 10 Å or more of vacuum, and the response a cutoff of 200 eV, with our DFT code's own corrections for the mesh and that cutoff. A 2×2 mesh moved three such energies by at most 2%, and six with large corrections by 1 to 22% (about 0.02 eV at most). 400 eV moved three on Si(100) by about 1%. These values haven't been checked against measurements.", "k_mesh": "1×1", "reaction": "O(surface) + H₂S(g) → S(surface) + H₂O(g)", "mean_from_the_starting_surface_eV": {"RPA": -0.29, "RPA+rSE": -0.09}, "doubts": ["rSE may overbind on a metal with an empty d shell: against 13 measured adsorptions on TiO₂ it did so by a mean 29% (0.23 eV), where the plain RPA erred by 8%."]}, "run_times": ["r²SCAN+rVV10 relaxation of the starting surface in our DFT code, with other functionals' single points (120 atoms): 1,367 s on 16 vCPUs (Intel Xeon).", "r²SCAN+rVV10 relaxations of a gas in our DFT code, with other functionals' single points, 4 runs (2 to 3 atoms): 143 to 800 s each on 8 vCPUs (AMD EPYC).", "relaxations with the treatment undone, on the learned potential PET-MAD-S (1.6): 158 s on 16 vCPUs (Intel Xeon 6975P-C).", "HSE06 single points in our DFT code, from r²SCAN+rVV10's states (120 atoms): 60 s on one H200.", "basin hopping on the learned potentials PET-MAD-XS and PET-MAD-S (1.6), 2 runs (120 atoms): 1,420 to 1,573 s each on 16 vCPUs (AMD EPYC).", "r²SCAN+rVV10 relaxations of a coverage's candidates in our DFT code, with other functionals' single points (120 atoms): 6,020 s on 16 vCPUs (Intel Xeon Platinum 8488C).", "HSE06 single points in our DFT code, from r²SCAN+rVV10's states (120 atoms): 74 s on one H100.", "the RPA on PBEsol's orbitals, in our DFT code, 4 runs (3 to 120 atoms): 13 to 106 s each on one H100."]}